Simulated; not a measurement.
{"formula": "LaBiCu2O2Se2", "space_group": "P4mm", "property": "Raman spectrum", "method": {"name": "harmonic modes at Γ, from force constants, Born charges and Raman tensors by perturbation theory in r²SCAN, with Placzek's formula for a powder's areas at 532 nm and 300 K, off resonance", "program": "The DFT code, with our own scripts for the modes, their symmetries and their areas", "known_error": "In our tests on 40 insulators, half of 110 measured Raman lines were met within 1.4%, and nine in ten within 7%."}, "notes": ["Strongest means of largest area. Widths aren't calculated, and a narrow line may stand taller.", "Only a few kinds of bond are examined in naming a mode's motion, so it may also stretch others.", "Copper's filled 3d levels lie too high in r²SCAN, which often makes the gap far too narrow, so the electrons' response may be several times too large.", "The vibrations are calculated without spin–orbit coupling, which can shift them with such heavy atoms.", "Stability away from Γ wasn't calculated.", "The remaining notes are on the crystal's structure and ground state.", "r²SCAN binds monovalent Cu in oxides too weakly against divalent Cu and the metal, by about 0.1 eV for each Cu atom in our test against measurement. So it makes Cu₂O unstable against CuO and Cu, though the real one is stable.", "The ground state's two gaps alone don't show whether spin–orbit coupling has inverted the bands.", "r²SCAN puts Cu's and Ag's filled d levels too high, so such a compound's gap is typically 0.6 to 1.1 eV too narrow, and can close.", "With spin–orbit coupling a gap in r²SCAN is usually too narrow, unless the bands are inverted, so it needn't be nearer the real one than the gap without."], "caution": "Some of these results are doubtful; see the notes after them.", "values": {"lines_allowed_by_symmetry": 14, "strongest_line_cm-1": null, "strongest_line_percent_of_area": null, "strongest_line_efficiency_1e-9_per_cm_per_sr": null, "total_efficiency_1e-9_per_cm_per_sr": null, "lines": [{"frequency_cm-1": 43, "symmetry": "E", "area_percent_of_strongest": null, "kinetic_energy_and_motion": "Bi 42%, Se 29%, Cu 27%"}, {"frequency_cm-1": 50, "symmetry": "E", "area_percent_of_strongest": null, "kinetic_energy_and_motion": "Cu 66%, Se 22%"}, {"frequency_cm-1": 81, "symmetry": "A1", "area_percent_of_strongest": null, "kinetic_energy_and_motion": "Se 29%, Bi 29%, Cu 28%"}, {"frequency_cm-1": 84, "symmetry": "E", "area_percent_of_strongest": null, "kinetic_energy_and_motion": "La 39%, Cu 37%"}, {"frequency_cm-1": 99, "symmetry": "B1", "area_percent_of_strongest": null, "kinetic_energy_and_motion": "Cu 100%"}, {"frequency_cm-1": 125, "symmetry": "E", "area_percent_of_strongest": null, "kinetic_energy_and_motion": "Se 49%, La 31%, Cu 17%"}, {"frequency_cm-1": 143, "symmetry": "A1", "area_percent_of_strongest": null, "kinetic_energy_and_motion": "Cu 49%, Se 48%"}, {"frequency_cm-1": 160, "symmetry": "E", "area_percent_of_strongest": null, "kinetic_energy_and_motion": "Se 65%, Cu 34%"}, {"frequency_cm-1": 163, "symmetry": "A1", "area_percent_of_strongest": null, "kinetic_energy_and_motion": "Se 38%, La 36%, Bi 24%"}, {"frequency_cm-1": 186, "symmetry": "A1", "area_percent_of_strongest": null, "kinetic_energy_and_motion": "Se 59%, La 27%"}, {"frequency_cm-1": 266, "symmetry": "E", "area_percent_of_strongest": null, "kinetic_energy_and_motion": "O 91%; stretches Bi–O"}, {"frequency_cm-1": 333, "symmetry": "B1", "area_percent_of_strongest": null, "kinetic_energy_and_motion": "O 100%; stretches La–O and Bi–O"}, {"frequency_cm-1": 424, "symmetry": "E", "area_percent_of_strongest": null, "kinetic_energy_and_motion": "O 99%; stretches La–O"}, {"frequency_cm-1": 430, "symmetry": "A1", "area_percent_of_strongest": null, "kinetic_energy_and_motion": "O 93%; stretches La–O and Bi–O"}], "optical_modes_by_where_symmetry_allows_them": {"Raman": "2B1", "Raman and infrared": "5A1 + 7E"}, "mean_electronic_permittivity": 10.31}, "structure": {"cell": {"a": 3.994, "c": 8.902}, "sites": [["La", "1a", 0, 0, 0], ["Bi", "1b", 0.5, 0.5, 0.2795], ["Cu", "2c", 0.5, 0, 0.6483], ["O", "2c", 0.5, 0, 0.1498], ["Se", "1a", 0, 0, 0.4843], ["Se", "1b", 0.5, 0.5, 0.8223]], "relaxed_in": "r²SCAN", "starting_structure": "a calculated one from the Open Quantum Materials Database"}, "ground_state": {"method": "r²SCAN", "program": "dft", "energy_above_hull_meV_per_atom": 8, "magnetic_order": "none"}, "notes_on_the_results": {"notes": ["In r²SCAN the least direct gap is only 0.48 eV, under our limit of 0.7 eV, below which a response of third order depends strongly on the gap, and may not be converged. So the lines' areas are unsettled, and nothing that rests on them counts as a value.", "Its lines under 50 cm⁻¹ aren't counted among the strongest, in the shares or in the efficiencies. They lie close to the laser's own line, and their areas go nearly as the inverse square of an unsure frequency. As calculated, and in percent of the strongest line above 50 cm⁻¹, the area is 62 at 43 cm⁻¹.", "By the unsettled areas, the line of largest area above 50 cm⁻¹, at 186 cm⁻¹ and of symmetry A1, has an efficiency of 41268 × 10⁻⁹ per cm and steradian, and 53% of the area of all the transverse lines above 50 cm⁻¹. Together, they have 77184 × 10⁻⁹ per cm and steradian.", "In the vibration at 186 cm⁻¹, with the largest move of an atom taken as 0.1 Å, the first-order changes of length include +0.03 Å for Bi–O (2.31 Å long), +0.03 Å for La–O (2.40 Å long), +0.05 to +0.07 Å for Cu–Se (2.47 to 2.53 Å long, and changing most at 2.47) and −0.08 Å for La–Se (3.24 Å long).", "For the three strongest lines above 50 cm⁻¹ by the unsettled areas, the sites with at least 15% of the kinetic energy are: Se1 (31%), Se2 (27%) and La (27%) in the A1 line at 186 cm⁻¹; La (39%) and Cu (37%) in the E line at 84 cm⁻¹; Cu (100%) in the B1 line at 99 cm⁻¹. An element's sites are numbered in the structure's order.", "With a least direct gap of only 0.48 eV in r²SCAN, the Raman strengths are rough, and in our test a gap of 1.2 eV gave ZnO the wrong strongest line. They grow fast as a gap narrows, so any error in the gap shows in them, and a laser of 2.33 eV that is near the real gap, or above it, gives other strengths, by resonance.", "Polar modes are given at their transverse frequencies, with only the Raman area that is scattered within about 15 cm⁻¹ of those. Their longitudinal and oblique waves scatter at other frequencies, up to 510 cm⁻¹, and are left out of the lines, the total and the shares."]}, "run_times": {"this_property": ["r²SCAN DFPT Γ-point phonons, permittivity and Born charges with their ground state (8 atoms, 294 k-points, further k-points of its own for the field's response): 2.0 min on 16 vCPUs (Intel Xeon).", "r²SCAN DFPT Γ-point phonons with their ground state (8 atoms, 1,152 k-points): 3.1 min on 16 vCPUs (Intel Xeon).", "r²SCAN DFPT Raman tensors and χ⁽²⁾ with their ground state (8 atoms, 108 k-points, 1,280-point k-mesh for the density and further k-points of its own for the field's response): 13 min on 16 vCPUs (Intel Xeon).", "Together these used 4.8 vCPU-hours."]}}